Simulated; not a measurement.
{"formula": "Rb2Zn3PuF12", "space_group": "R-3m", "property": "effective masses", "method": {"name": "r²SCAN without spin–orbit coupling or phonons, as the bare bands' conductivity masses, averaged over each edge's carriers at 300 K", "program": "The DFT code and BoltzTraP2 26.3.1", "known_error": "We have no test on magnets or on bands as narrow as its electrons', whose masses depend strongly on the functional, and whose real carriers often hop as small polarons."}, "notes": ["A carrier's mass is the harmonic mean over directions.", "The distance to the next band is the least at one k-point, among the states within 0.1 eV of the edge.", "A density-of-states mass is that of one band with both spins which would hold as many carriers.", "The moments are held in their order, which a real crystal may have lost at 300 K. Another order, even of nearly the same energy, can halve or double a heavy mass.", "Values are capped at 50 mₑ. A heavier mass is only rough, and the interpolation's noise can make it far too light.", "In reality an actinide's 5f bands are much changed by spin–orbit coupling and by correlation, which are left out, so the figures for any edge that is made of them are only a rough guide.", "The remaining notes are on the crystal's structure and ground state.", "A partly filled 5f shell has several states in r²SCAN, and a calculation can end in one that is up to 0.1 eV per atom above the lowest, with another gap and another ranking of the magnetic orders.", "r²SCAN puts the filled 5f levels of plutonium too high and the empty ones too low, so the real gap may be much wider than r²SCAN's, as it was by 1.5 to 2 eV in our tests of three dioxides.", "r²SCAN can choose the wrong magnetic order, or give one to a crystal that really has none."], "caution": "Some of these results are doubtful; see the notes after them.", "structure": {"cell": {"a": 7.521, "c": 16.328}, "sites": [["Rb", "6c", 0, 0, 0.3936], ["Zn", "9d", 0.5, 0, 0.5], ["Pu", "3a", 0, 0, 0], ["F", "18h", 0.1229, 0.8771, 0.1429], ["F", "18h", 0.1667, 0.8333, 0.9588]], "relaxed_in": "r²SCAN", "starting_structure": "a calculated one from the Alexandria database"}, "values": {"electron_mass_mₑ": "over 50", "electron_masses_by_direction_mₑ": {"in the ab plane": "over 50", "along c": "over 50"}, "electron_density_of_states_mass_mₑ": 33, "effective_density_of_conduction_states_at_300_K_per_cm3": 4.7e+21, "conduction_bottom_at": "Γ", "distance_to_the_next_conduction_band_of_its_spin_eV": 0.0, "distance_to_the_conduction_bottom_of_the_other_spin_eV": 1.02, "hole_mass_mₑ": 1.7, "hole_masses_by_direction_mₑ": {"in the ab plane": 1.1, "along c": "over 50"}, "hole_density_of_states_mass_mₑ": 3.9, "effective_density_of_valence_states_at_300_K_per_cm3": 1.9e+20, "valence_top_at": "Γ", "distance_to_the_next_valence_band_of_its_spin_eV": 0.42, "distance_to_the_valence_top_of_the_other_spin_eV": 0.0}, "ground_state": {"method": "r²SCAN", "program": "dft", "energy_above_hull_meV_per_atom": 60, "magnetic_order": "ferromagnetic", "kind_of_order_is_decided_in_this_method": false}, "notes_on_the_results": {"notes": ["Electrons, whose edge lies at Γ: 240 mₑ in the ab plane and 120 along c, with a harmonic mean of 180. Their density-of-states mass, that of one band with both spins which would hold as many carriers as all their valleys do, is 32.9 mₑ. Two bands of one spin meet at the edge, to within 5 meV. The other spin's edge lies about 1.02 eV higher.", "Holes, whose edge lies at Γ: 1.12 mₑ in the ab plane and 2200 along c, with a harmonic mean of 1.68. Their density-of-states mass, that of one band with both spins which would hold as many carriers as all their valleys do, is 3.85 mₑ. At the edge's own wavevector, the next band of its spin lies 0.59 eV lower. Among the states within 0.1 eV of the edge, that vertical distance falls to about 0.42 eV. The other spin's edge lies at about the same level.", "The gap of these bands, 1.48 eV, is well under HSE06's, 3.36, so their edges may be other states than the real ones, or have other shapes.", "The remaining notes are on the crystal's structure and ground state.", "The crystal's relaxation moved far from the starting structure.", "The ground state's moments on plutonium are the spins alone, without the orbital moments that spin–orbit coupling brings. The real moments on plutonium, and their order, may be quite different, or they may vanish.", "The magnetic order is undecided, since the lowest states are too close to rank with confidence."]}, "run_times": {"this_property": ["r²SCAN single point with band energies, 6 runs (18 atoms, 196 k-points, spin-polarised): from 45 s (bands at 2 k-points) to 2.1 min (bands at 320 k-points) on 16 vCPUs (Intel Xeon), summing to 7.6 min.", "BoltzTraP2, band interpolation and Boltzmann transport (18 atoms, 4 bands, 241 irreducible k-points): 3 s on 4 vCPUs (Intel Xeon).", "Together these used 2.0 vCPU-hours."]}}